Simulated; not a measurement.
{"formula": "BaSrCu2S2F2", "space_group": "P4mm", "property": "surface energy and band edges", "of": {"face": "(1 0 0)", "terminations": ["SrCuSF, with BaCuSF at 2.01 Å beneath it as cut", "BaCuSF, with SrCuSF at 2.01 Å beneath it as cut"]}, "method": {"name": "r²SCAN on a slab, with HSE06 for the band edges that are marked so", "program": "dft", "known_error": "In our tests on ten faces, ionisation energies were on average 0.4 eV off in HSE06 and 0.8 in r²SCAN, and up to 1.1 and 1.7 too low (MgO), and seven faces' affinities 0.3 and 0.4 eV off on average, and up to 0.9 and 1.2; the surface energy is untested."}, "notes": ["The band edges are the crystal's own, and leave out the face's states in the gap, which either side may hold.", "The slab's two sides differ, so its energy and stress are their means, and any pair of numbers is in the order of the terminations.", "The slab is bare and stoichiometric. A learned potential (PET-OMat) chose its cut and starting positions, from which r²SCAN relaxed it, with its middle held. A reconstruction may have been missed.", "The remaining notes are on the crystal's structure and ground state.", "r²SCAN puts Cu's and Ag's filled d levels too high, so such a compound's gap is typically 0.6 to 1.1 eV too narrow, and can close."], "caution": "Some of these results are doubtful; see the notes after them.", "structure": {"cell": {"a": 4.012, "c": 8.879}, "sites": [["Ba", "1a", 0, 0, 0], ["Sr", "1b", 0.5, 0.5, 0.3485], ["Cu", "2c", 0.5, 0, 0.6664], ["S", "1a", 0, 0, 0.5169], ["S", "1b", 0.5, 0.5, 0.8195], ["F", "2c", 0.5, 0, 0.1887]], "relaxed_in": "r²SCAN", "starting_structure": "a calculated one from the Open Quantum Materials Database", "slab": {"atoms": 40, "thickness_A": 20.1, "surface_cell": {"a": 4.01, "b": 8.88, "gamma": 90.0}}}, "values": {"mean_surface_energy_J_per_m2": 0.58, "ionisation_energy_eV": [3.65, 2.92], "electron_affinity_eV": [1.62, 0.9], "ionisation_energy_hse06_eV": [4.26, 3.52], "electron_affinity_hse06_eV": [1.36, 0.63], "empty_surface_states_below_conduction_bottom_eV": 0.59, "mean_tensile_surface_stress_averaged_over_directions_N_per_m": -0.4, "outer_atoms_move_out_from_slab_middle_A": [{"S": 0.04, "Cu": -0.62, "Sr": -0.15, "F": 0.32}, {"Cu": -0.64, "S": 0.01, "F": 0.3, "Ba": 0.04}]}, "ground_state": {"method": "r²SCAN", "program": "dft", "energy_above_hull_meV_per_atom": 8, "magnetic_order": "none"}, "notes_on_the_results": {"notes": ["Those differ slightly, which adds to the error of any difference between the runs, and can by itself fail a check.", "The lowest of the face's empty states lies only 1.49 eV under the lower of the two vacuum levels. If it's on that side, it may reach well outside the face.", "The surface stress isn't converged with thickness: a thinner slab gives -0.2 N/m.", "The cut breaks 5.6 Ba–S (3.26 Å), 5.6 Cu–S (2.41 to 2.42 Å), 5.6 Sr–S (3.21 Å), 2.8 Ba–F (2.61 Å) and 2.8 Sr–F (2.46 Å) bonds per nm², besides 5.6 Cu–Cu (2.84 Å) contacts, for the two new faces together."]}, "run_times": {"this_property": ["The learned potential PET-OMat, first guess at the structure, which DFT may not use (8 atoms): 7 s on 4 vCPUs (AMD EPYC).", "The learned potential PET-OMat, screening and relaxations of candidate slabs, 4 runs (at most 128 atoms): from 30 s (1 face) to 3.3 min (13 faces) on 16 vCPUs, summing to 5.3 min.", "r²SCAN single point, 10 runs: from 21 s (40 atoms, 15 k-points, cell with vacuum) to 11 min (96 atoms, 35 k-points, cell with vacuum) on 16 vCPUs (Intel Xeon), summing to 18 min.", "r²SCAN single point, 10 runs: from 13 s (8 atoms, 90 k-points) to 2.2 min (8 atoms, 1,512 k-points) on 4 vCPUs (Intel Xeon), summing to 6.2 min.", "r²SCAN relaxation in a fixed cell, 4 runs (cell with vacuum): from 21 s (24 atoms, 8 k-points, 5 steps) to 59 s (40 atoms, 18 k-points, 8 steps) on 16 vCPUs (Intel Xeon), summing to 2.6 min.", "r²SCAN single point with band energies, 2 runs (40 atoms, cell with vacuum): 53 s (21 k-points, bands at 21 k-points) and 86 s (15 k-points, bands at 26 k-points) on 16 vCPUs (Intel Xeon).", "r²SCAN single point with band energies, 2 runs (8 atoms, bands at 1 k-point): 10 s (75 k-points) and 12 s (64 k-points) on 4 vCPUs (Intel Xeon).", "HSE06 single point, 3 runs: from 14 s (8 atoms, 64 k-points) to 2.3 min (24 atoms, 8 k-points, cell with vacuum) on 16 vCPUs, summing to 3.3 min.", "r²SCAN single point, 6 runs (cell with vacuum): from 49 s (40 atoms, 15 k-points) to 7.8 min (48 atoms, 100 k-points) on 16 vCPUs (Intel Xeon), summing to 21 min.", "r²SCAN relaxation in a fixed cell, 3 runs (cell with vacuum): from 99 s (32 atoms, 9 k-points, 6 steps) to 12 min (48 atoms, 49 k-points, 6 steps) on 16 vCPUs (Intel Xeon), summing to 17 min.", "Together these used 19 vCPU-hours.", "These runs were for 6 cuts of its faces together."]}}